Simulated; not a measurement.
{"formula": "ScHfMo4", "space_group": "F-43m", "property": "Bader charges", "method": {"name": "r²SCAN, with Bader's analysis of the density", "program": "our DFT code", "known_error": "In our tests on over 100 crystals, our DFT code's and VASP's mean charges of an element differed by 0.01 e in the median, and by about 0.3 e at most, in perchlorates, where our DFT code's match a calculation with all the electrons."}, "notes": ["A Bader charge is not an oxidation state: in a salt it's usually smaller, and in an alloy it also counts how the atoms share the space.", "Our own script averages the atoms' charges, and gives any maximum of the density on a bond between two like atoms of a non-metal or metalloid to those atoms.", "Electrons between the atoms, as in an electride, count as an atom's unless the density has a maximum there.", "The values leave out spin–orbit coupling."], "structure": {"cell": {"a": 7.556}, "sites": [["Sc", "4a", 0, 0, 0], ["Hf", "4c", 0.25, 0.25, 0.25], ["Mo", "16e", 0.6252, 0.6252, 0.6252]], "relaxed_in": "r²SCAN", "starting_structure": "a calculated one from the Alexandria database"}, "values": {"mean_charges_e": {"Sc": 1.53, "Hf": 1.31, "Mo": -0.71}, "mean_basin_volumes_Å3": {"Sc": 11.0, "Hf": 15.8, "Mo": 20.3}}, "ground_state": {"method": "r²SCAN", "program": "our DFT code", "energy_above_hull_meV_per_atom": 11, "magnetic_order": "none"}, "run_times": {"this_property": ["Our DFT code, r²SCAN single point with Bader charges (6 atoms, 9×9×9 k-mesh): 11 s on 4 vCPUs (AMD EPYC)."]}}